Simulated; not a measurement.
{"formula": "La3FeGa3Ge2", "space_group": "P-62m", "property": "relaxed structure and formation energy", "method": {"name": "r²SCAN", "program": "dft", "known_error": "On magnetic metals in our tests, it missed measured formation enthalpies by 0.08 eV per atom and volumes by 2% on average. Its competing phases and elements may have used any of our builds. Put on one zero, their energies agreed within 0.13 meV per atom in nine of ten, but about one magnetic run in fifty ended in another state."}, "notes": ["A learned potential took the relaxation's first steps, and DFT finished it. No distortion of lower symmetry was looked for, except any that an order of spins or orbitals brings, so the crystal may be unstable against one.", "The hull is built from a list of measured and predicted phases of these elements, in the same method. Most of those were relaxed by a learned potential and then loosely by DFT, which in a few left the potential's cell as it was.", "In our tests the cohesive energies of 22 transition metals missed by 0.4 eV per atom on average, and a compound carries its elements' errors in proportion.", "The states at the Fermi level are averaged over about 0.1 eV.", "Our list of phases has no other structure of this formula, so none was compared.", "r²SCAN puts the magnetic metals Cr, Fe and Co too low in energy beside many of their compounds, so one that has been made can seem unstable, most of all where that element is among its competing phases. In our tests, the formation energies of CoSb, Co₂P, Zr₂Co, HfCo₂, FeGe, FeSi and Cr₃Si lay about 0.1 to 0.2 eV per atom above measured ones, but those of Pt's alloys with Cr or Fe (CrPt₃, FePt, FePt₃ and Fe₃Pt) lay about as far below.", "r²SCAN can give a metal moments that are too large, or that the real one lacks, and can choose the wrong order."], "caution": "Some of these results are doubtful; see the notes after them.", "values": {"formation_energy_eV_per_atom": -0.637, "energy_above_hull_meV_per_atom": 141, "cohesive_energy_eV_per_atom": 4.27, "band_gap_eV": 0.0, "states_at_fermi_level_per_eV_per_atom": 0.24, "unenhanced_sommerfeld_coefficient_mJ_per_K2_per_mol_of_atoms": 0.56, "density_g_per_cm3": 6.8, "volume_Å3_per_atom": 22.43, "magnetic_order": "antiferromagnetic", "kind_of_order_is_decided_in_this_method": true, "net_moment_μB_per_formula_unit": 0.0, "dimensions_of_bonding": 3, "is_polar": false, "nearest_neighbours_Å": {"Fe–Ga": 2.7, "La–Fe": 2.94, "Ga–Ge": 2.95}, "neighbours": {"La": "1 Fe at 2.94 Å, 4 Ge at 3.12 Å, 6 Ga (4 at 3.35 and 2 at 3.53 Å) and 4 La at 3.87 Å", "Fe": "6 Ga at 2.70 Å and 3 La at 2.94 Å", "Ga": "2 Fe at 2.70 Å, 2 Ga at 2.78 Å, 2 Ge at 2.95 Å and 6 La (4 at 3.35 and 2 at 3.53 Å)", "Ge": "3 Ga at 2.95 Å and 6 La at 3.12 Å"}, "lowest_mixture_of_other_formulas": [{"formula": "La3Ga4Ge2", "space_group": "C2/m", "share_of_atoms": 0.6, "formation_energy_eV_per_atom": -0.855, "structure_is_from": "Alexandria"}, {"formula": "La4Ge3", "space_group": "I-43d", "share_of_atoms": 0.156, "formation_energy_eV_per_atom": -0.974, "structure_is_by_analogy": true}, {"formula": "La2Ga3Ge", "space_group": "Pmm2", "share_of_atoms": 0.133, "formation_energy_eV_per_atom": -0.85, "structure_is_from": "Alexandria"}, {"formula": "Fe", "share_of_atoms": 0.111}], "energy_above_that_mixture_meV_per_atom": 141}, "structure": {"cell": {"a": 7.326, "c": 4.343}, "sites": [["La", "3f", 0.4015, 0, 0], ["Fe", "1a", 0, 0, 0], ["Ga", "3g", 0.7808, 0, 0.5], ["Ge", "2d", "1/3", "2/3", 0.5]], "relaxed_in": "r²SCAN", "before_relaxation": {"source": "a calculated one from the Alexandria database", "space_group": "P-62m", "cell": {"a": 7.245, "c": 4.368}, "sites": [["La", "3f", 0.3932, 0, 0], ["Fe", "1a", 0, 0, 0], ["Ga", "3g", 0.78, 0, 0.5], ["Ge", "2d", "1/3", "2/3", 0.5]]}}, "notes_on_the_results": {"notes": ["The formation energy is relative to double hcp La, ferromagnetic bcc Fe, α-Ga and diamond Ge.", "In its magnetic order, a distortion shifts atoms by up to 0.07 Å, which is averaged out in the structure that is given.", "It has no gap, as the valence and conduction bands overlap, by at least 0.22 eV."]}, "run_times": {"relaxation_and_ground_state": ["The learned potential PET-OMat, first guess at the structure, which DFT may not use (9 atoms): 9 s on 4 vCPUs (Intel Xeon).", "r²SCAN single point, 6 runs (spin-polarised): from 54 s (9 atoms, 80 k-points) to 3.1 min (9 atoms, 588 k-points) on 4 vCPUs (Intel Xeon), summing to 11 min.", "r²SCAN relaxation (9 atoms, 243 k-points, spin-polarised, 6 steps): 2.1 min on 16 vCPUs (Intel Xeon).", "r²SCAN single point (9 atoms, 200 k-points, light settings): 14 s on 4 vCPUs (Intel Xeon).", "r²SCAN single point, 7 runs (spin-polarised): from 17 s (18 atoms, 144 k-points, light settings) to 6.0 min (36 atoms, 144 k-points) on 16 vCPUs, summing to 13 min.", "r²SCAN relaxation, 3 runs (spin-polarised): from 28 s (18 atoms, 5×5×5 k-mesh, 5 steps) to 3.8 min (36 atoms, 48 k-points, 8 steps) on 16 vCPUs, summing to 7.2 min.", "r²SCAN single point with band energies, 3 runs (36 atoms, 144 k-points, spin-polarised): from 4.3 min (bands at 27 k-points) to 11 min (bands at 77 k-points) on 16 vCPUs (Intel Xeon), summing to 21 min.", "Together these used 12 vCPU-hours."]}}